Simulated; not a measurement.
{"formula": "RbNa2AsS4", "space_group": "I-42m", "property": "band gap under pressure", "method": {"name": "r²SCAN+rVV10, from cells of slightly less and more volume with the shape and atoms relaxed, at 0 K", "program": "dft", "known_error": "In our tests of r²SCAN on nine mostly stiff crystals without moments, the gap's dE/d ln V was on average 1.0 eV from the measured one and its dE/dP 7 meV per GPa, though a soft crystal's error per GPa can be many times that."}, "notes": ["The remaining notes are on the crystal's structure and ground state.", "The gap in r²SCAN+rVV10 is typically 20 to 30% too narrow, by our tests."], "values": {"gap_slope_with_pressure_meV_per_GPa": -44.7, "gap_slope_with_log_volume_eV": 1.09, "least_direct_gap_slope_with_log_volume_eV": 1.09, "hydrostatic_bulk_modulus_GPa": 24.4}, "structure": {"cell": {"a": 7.115, "c": 8.306}, "sites": [["Rb", "2a", 0, 0, 0], ["Na", "4d", 0, 0.5, 0.25], ["As", "2b", 0, 0, 0.5], ["S", "8i", 0.1794, 0.1794, 0.3544]], "relaxed_in": "r²SCAN+rVV10", "starting_structure": "a calculated one from the Alexandria database"}, "ground_state": {"method": "r²SCAN+rVV10", "program": "dft", "energy_above_hull_meV_per_atom": 8, "band_gap_eV": 2.36, "magnetic_order": "none"}, "notes_on_the_results": {"notes": ["With 2% less and more volume (steps of 0.02 in ln V), and the shape and atoms relaxed, the pressure changes by +0.51 and −0.47 GPa, which is a bulk modulus of 24.4 GPa. Each 1% of volume changes a by 0.21% and c by 0.59%.", "The r²SCAN+rVV10 gap changes by −22 meV when squeezed and by +22 meV when stretched, so dE/d ln V is 1.09 eV and dE/dP is −44.7 meV per GPa.", "The gap stays direct, so the least direct gap has nearly the same slope."]}, "run_times": {"this_property": ["r²SCAN+rVV10 relaxation in a fixed cell, 5 runs (8 atoms, 192 k-points): from 7 s (2 steps) to 16 s (3 steps) on 16 vCPUs, summing to 53 s.", "r²SCAN+rVV10 single point with band energies, 3 runs (8 atoms, 75 k-points, bands at 37 k-points): 20 to 21 s each on 4 vCPUs (Intel Xeon), summing to 62 s.", "Together these used 18 vCPU-minutes."]}}